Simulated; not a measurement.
{"formula": "Ag2CuHF6", "space_group": "Pmn2_1", "property": "relaxed structure and formation energy", "method": {"name": "r²SCAN+U (U = 3 eV on Cu)", "program": "dft", "known_error": "On oxides, oxysalts and halides of mono- and divalent Cu in our tests, each left out of the fit of its elements' energies, it missed measured formation enthalpies by 0.02 eV per atom on average. Its competing phases and elements may have used any of our builds. Put on one zero, their energies agreed within 0.13 meV per atom in nine of ten, but about one magnetic run in fifty ended in another state."}, "notes": ["A learned potential took the relaxation's first steps, and DFT finished it. No distortion of lower symmetry was looked for, except any that an order of spins or orbitals brings, so the crystal may be unstable against one.", "The hull is built from a list of measured and predicted phases of these elements, in the same method. Most of those were relaxed by a learned potential and then loosely by DFT, which in a few left the potential's cell as it was.", "The energies of the metals with a U, and of O₂, F₂ and Cl₂, each have a shift that is fitted to measured formation enthalpies.", "A label such as F1 counts that element's sites, in the structure's order.", "Our list of phases has no other structure of this formula, so none was compared.", "r²SCAN+U can choose the wrong magnetic order, or give one to a crystal that really has none.", "Where Cu is beyond divalent, the gap and the moments can be false: r²SCAN with a U gave both to LaCuO₃, whose films are paramagnetic metals (Wang et al., arXiv:2504.07369, 2025)."], "caution": "Some of these results are doubtful; see the notes after them.", "values": {"formation_energy_eV_per_atom": -1.5, "energy_above_hull_meV_per_atom": 48, "band_gap_eV": 0.19, "gap_is_direct": false, "least_direct_gap_eV": 0.21, "density_g_per_cm3": 5.03, "volume_Å3_per_atom": 13.02, "magnetic_order": "ferrimagnetic", "kind_of_order_is_decided_in_this_method": true, "net_moment_μB_per_formula_unit": 0.0, "dimensions_of_bonding": 3, "is_polar": true, "nearest_neighbours_Å": {"H–F": 1.0, "Cu–F": 1.87, "Ag–F": 2.21}, "neighbours": {"Ag": "6 F at 2.21 to 2.59 Å [AgF₆ octahedron, uneven bonds, angles 74 to 118°]", "Cu": "6 F (4 at 1.87 to 1.90 and 2 at 2.62 to 2.76 Å) [CuF₄ square]", "H": "1 F at 1.00 Å, facing 1 F at 1.37 Å (F–H···F 179°)", "F1": "1 H at 1.00 Å, 2 Ag at 2.59 Å and 1 Cu at 2.62 Å", "F2": "1 H at 1.37 Å (bonded to another atom), 2 Ag at 2.21 Å (Ag–F–Ag 115°) and 1 Cu at 2.76 Å", "F3 and F4": "1 Cu at 1.87 to 1.90 Å and 2 Ag at 2.22 to 2.32 Å"}, "shortest_distances_of_other_pairs_Å": {"Ag–Cu": 3.47, "Ag–Ag": 3.73}, "lowest_mixture_of_other_formulas": [{"formula": "AgHF2", "space_group": "I4/mcm", "share_of_atoms": 0.4, "formation_energy_eV_per_atom": -1.455, "structure_is_by_analogy": true}, {"formula": "AgF2", "space_group": "Pbca", "share_of_atoms": 0.3, "formation_energy_eV_per_atom": -1.342, "structure_is_from": "the Materials Project"}, {"formula": "CuF2", "space_group": "P2_1/c", "share_of_atoms": 0.3, "formation_energy_eV_per_atom": -1.878, "structure_is_from": "the Materials Project"}], "energy_above_that_mixture_meV_per_atom": 48}, "structure": {"cell": {"a": 9.4, "b": 6.033, "c": 4.592}, "sites": [["Ag", "4b", 0.1985, 0.231, 0], ["Cu", "2a", 0, 0.7156, 0.0299], ["H", "2a", 0, 0.1749, 0.519], ["F", "2a", 0, 0.0806, 0.3389], ["F", "2a", 0, 0.3053, 0.763], ["F", "4b", 0.1421, 0.5592, 0.2293], ["F", "4b", 0.146, 0.8767, 0.8351]], "relaxed_in": "r²SCAN+U (U = 3 eV on Cu)", "before_relaxation": {"source": "a calculated one from the Alexandria database", "space_group": "P2_1/c", "cell": {"a": 6.081, "b": 4.842, "c": 11.268, "beta": 121.78}, "sites": [["Ag", "4e", 0.3088, 0.0032, 0.8066], ["Cu", "2a", 0, 0, 0], ["H", "2d", 0.5, 0, 0.5], ["F", "4e", 0.0043, 0.2075, 0.1384], ["F", "4e", 0.2681, 0.7054, 0.6388], ["F", "4e", 0.4035, 0.2054, 0.5006]]}}, "notes_on_the_results": {"notes": ["The crystal's relaxation began in space group P2_1/c with 20 atoms in the primitive cell, and didn't keep that symmetry.", "Through its 6 F, Ag shares edges with 1 Ag and 2 Cu, and corners with 4 Ag (Ag–F–Ag 111 to 124°) and 2 Cu. Through its 6 F, Cu shares edges with 4 Ag, and corners with 4 Ag.", "The formation energy is relative to fcc Ag, Cu's fitted energy, H₂ molecules and F₂'s fitted energy.", "Occupations of the d shells' natural orbitals, out of 1 for each spin, with U = 3 eV on Cu: Cu, majority 0.99 × 3, 0.98 × 2 and minority 1.00 × 2, 0.99, 0.98, 0.26.", "The electrons with a U may settle in several states, and this is the lowest that a search found in this cell.", "The band gap is indirect, from Γ to a point near k = (0.33, 0, 0). At their nearest, the two edges' k-points lie 0.22 Å⁻¹ apart. Both edges of the gap belong to the spin of the positive moments. The least direct gap within one spin lies at a point near k = (0.28, 0.03, 0). Here k is in the reciprocal axes of the conventional cell.", "The crystal has moments on Ag, which has no U, and in our tests on such compounds so narrow a gap in r²SCAN+U was typically a seventh of HSE06's."]}, "run_times": {"relaxation_and_ground_state": ["The learned potential PET-MAD, first guess at the structure, which DFT may not use (20 atoms): 13 s on 4 vCPUs (AMD EPYC).", "r²SCAN+U single point, 6 runs (20 atoms): from 21 s (80 k-points, light settings) to 46 s (36 k-points, spin-polarised) on 4 vCPUs (Intel Xeon), summing to 3.5 min.", "r²SCAN+U single point, 49 runs: from 7 s (20 atoms, 120 k-points, spin-polarised, light settings) to 96 s (40 atoms, 60 k-points, spin-polarised, light settings) on 16 vCPUs, summing to 27 min.", "r²SCAN+U search for the lowest filling of the orbitals, 3 runs (spin-polarised, light settings): from 44 s (20 atoms, 12 k-points) to 90 s (40 atoms, 6 k-points) on 4 vCPUs (Intel Xeon), summing to 3.0 min.", "r²SCAN+U relaxation, 15 runs: from 16 s (20 atoms, 144 k-points, spin-polarised, 2 steps) to 7.6 min (40 atoms, 168 k-points, spin-polarised, 2 steps) on 16 vCPUs, summing to 44 min.", "r²SCAN+U single point, 10 runs (20 atoms, spin-polarised, light settings): from 45 s to 93 s (both of those: 96 k-points) on 16 vCPUs, summing to 11 min.", "r²SCAN+U single point with band energies, 2 runs (20 atoms, 144 k-points, spin-polarised): 37 s (bands at 16 k-points) and 97 s (bands at 154 k-points) on 16 vCPUs (Intel Xeon).", "Together these used 23 vCPU-hours."]}}